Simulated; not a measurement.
{"formula": "ZnSb2", "space_group": "P4_32_12", "property": "Mössbauer parameters", "of": {"nucleus": "121Sb"}, "method": {"name": "r²SCAN+rVV10", "program": "dft", "known_error": "In our tests its isomer shifts missed 16 measured ones by 0.5 mm/s on average, and its quadrupole couplings missed 83 measured ones of various elements, three of them Sb's, by 10% in the median."}, "notes": ["The parameters are for atoms at rest. Velocities are for the γ ray of 37.13 keV. The coupling is eQVzz, for the ground level's tabulated quadrupole moment Q of −543 mb (Stone, IAEA, INDC(NDS)-0833, 2021). A site's number counts its element's sites in the structure's order.", "The isomer shift is against InSb, from the density at the nucleus by a straight line that is fitted to the measured shifts of 16 sites. In our tests that line put InSb itself at +0.47 mm/s, and not at zero. How well it ranks similar crystals hasn't been tested.", "Spin–orbit coupling is left out, which can move the gradients at and beside Sb. In our tests it moved some heavy elements' by next to nothing, and Bi's in Bi₂Se₃ by over half.", "The remaining notes are on the crystal's structure and ground state.", "Without spin–orbit coupling, a narrow gap in r²SCAN+rVV10 of a compound of Sb, Te, Hg or Tl can be too wide as well as too narrow."], "structure": {"cell": {"a": 5.919, "c": 20.995}, "sites": [["Zn", "8b", 0.1472, 0.3481, 0.1971], ["Sb", "8b", 0.0192, 0.9818, 0.6262], ["Sb", "8b", 0.1609, 0.6718, 0.452]], "relaxed_in": "r²SCAN+rVV10", "starting_structure": "a guess, made by putting other elements into another crystal's structure, and relaxing or resizing it with learned potentials"}, "values": {"sites": {"Sb1": {"isomer_shift_mm_per_s": -0.25, "quadrupole_coupling_mm_per_s": 13.79, "Vzz_1e21_V_per_m2": -31.4, "asymmetry": 0.67, "Vzz_axis": "at 33° to its shortest bond (to Zn)"}, "Sb2": {"isomer_shift_mm_per_s": -0.2, "quadrupole_coupling_mm_per_s": 13.01, "Vzz_1e21_V_per_m2": -29.7, "asymmetry": 0.53, "Vzz_axis": "at 28° to its shortest bond (to Zn)"}}, "mean_isomer_shift_mm_per_s": -0.22}, "ground_state": {"method": "r²SCAN+rVV10", "program": "dft", "energy_above_hull_meV_per_atom": 10, "magnetic_order": "none"}, "notes_on_the_results": {"notes": ["By Löwdin's projections, Sb1's valence shell holds 1.74 s and 3.69 p electrons, of which the p orbital along the axis of Vzz holds 1.56 electrons, and the two across it 1.07 each on average; Sb2's valence shell holds 1.74 s and 3.68 p electrons, of which the p orbital along the axis of Vzz holds 1.54 electrons, and the two across it 1.07 each on average. These counts move charge from anions to cations, so they compare only between sites with like neighbours, and to about 0.03 electron. In our tests such counts followed large changes of a gradient, but not always those of about 10%. In a few test crystals an s electron was worth about −19 mm/s of shift, and a p electron +1.", "The remaining notes are on the crystal's structure and ground state.", "The crystal lies 10 meV per atom above another structure of this formula, one built by analogy with a form of ZnAs₂, in space group P2_1/c."]}, "run_times": {"this_property": ["r²SCAN+rVV10 single point with electric field gradients (24 atoms, 50 k-points): 27 s on 16 vCPUs (AMD EPYC).", "r²SCAN+rVV10 single point (24 atoms, 50 k-points): 37 s on 16 vCPUs (AMD EPYC).", "Together these used 17 vCPU-minutes."]}}